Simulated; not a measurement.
{"formula": "La2Ga4Al3", "space_group": "Cmce", "property": "plasma frequency and Fermi velocity", "method": {"name": "r²SCAN", "program": "The DFT code and BoltzTraP2 26.3.1", "known_error": "In our tests on 28 metals, its plasma frequencies missed the measured ones by 13% in the median and were mostly too high, most of all in the magnets Fe and FeSn, at 1.7 and 2.6 times the measured."}, "notes": ["BoltzTraP2 interpolated the bands from 4584 irreducible k-points. The sums over the Fermi surface are at 300 K, without spin–orbit coupling. The plasma frequency is Drude's, unscreened. All electrons are taken to have one mean free path λ, which isn't calculated. Correlations that make electrons heavier are left out."], "structure": {"cell": {"a": 5.931, "b": 15.744, "c": 8.009}, "sites": [["La", "8f", 0, 0.1137, 0.4125], ["Ga", "8e", 0.25, 0.4464, 0.25], ["Ga", "8f", 0, 0.1825, 0.0338], ["Al", "4a", 0, 0, 0], ["Al", "8e", 0.25, 0.2826, 0.25]], "relaxed_in": "r²SCAN", "starting_structure": "a calculated one from the Alexandria database"}, "values": {"plasma_frequency_eV": 3.49, "rms_fermi_velocity_1e5_m_per_s": 5.09, "resistivity_times_mean_free_path_1e-16_ohm_m2": 22.2, "lowest_plasma_frequency_eV": 2.94, "highest_plasma_frequency_eV": 3.83, "resistivity_times_mean_free_path_along_best_axis_1e-16_ohm_m2": 18.7, "resistivity_times_mean_free_path_along_worst_axis_1e-16_ohm_m2": 29.4}, "ground_state": {"method": "r²SCAN", "program": "dft", "energy_above_hull_meV_per_atom": 88, "magnetic_order": "none"}, "notes_on_the_results": {"notes": ["The plasma frequency is 3.83 eV along a, 3.64 along c and 2.94 along b, with a root mean square of 3.49. On their own k-mesh, these sums have 0.37 states per eV and atom at the Fermi level.", "The resistivity times λ is 18.7 × 10⁻¹⁶ Ω m² along a, 21.0 along c and 29.4 along b, with a harmonic mean of 22.2."]}, "run_times": {"this_property": ["r²SCAN single point with band energies, 14 runs (18 atoms, 120 k-points): from 17 s (bands at 50 k-points) to 1.8 min (bands at 904 k-points) on 16 vCPUs, summing to 11 min.", "BoltzTraP2, band interpolation and Boltzmann transport, 5 runs (18 atoms): from 2 s (7 bands, 50 irreducible k-points) to 21 s (8 bands, 1,808 irreducible k-points) on 4 vCPUs (AMD EPYC), summing to 35 s.", "BoltzTraP2, band interpolation and Boltzmann transport (18 atoms, 8 bands, 4,584 irreducible k-points): 88 s on 32 vCPUs (AMD EPYC).", "Together these used 3.9 vCPU-hours."]}}